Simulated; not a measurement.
{"reaction": "[Cu(CN)(H₂O)₄]⁺ + e⁻ ⇌ [Cu(CN)(H₂O)₃] + H₂O", "what": "Reduction of Cu(II) with 1 × cyanide, at a net charge of +1, to Cu(I), with no proton", "ligand": {"name": "cyanide", "as_a_neutral_molecule": "HCN", "SMILES_without_its_movable_protons,_and_with_its_donors_numbered": "[C-:1]#[N:2]"}, "about": "An equilibrium in water at 25 °C and infinite dilution, of the sort that decides what wet etches, cleans and polishes dissolve and keep in solution. A complex here has one central atom, and is given in its lowest form found, with whatever number of bound waters that has. Ions and ligands are crossed to fill series, so many of these species would really precipitate, polymerise or react further, or form too slowly to be seen, and none of that is considered.", "series": ["Reduction of M(II) with 1 × cyanide, at a net charge of +1, to M(I), with no proton", "Reduction of Cu(II) with 1 × L, at a net charge of +1, to Cu(I), with no proton", "Reduction of Cu(II) with n × cyanide, at a net charge of +2 − n, to Cu(I), with no proton", "Reduction of Cu(II) with 1 × cyanide, at a net charge of q, to Cu(I), with no proton"], "method": {"solvent": "There are two models of the water, both inside a continuum. The fuller one gives each solute 12 explicit outer waters, beyond any that are bound to its centre. The other has no outer waters. The continuum has no hydrogen bonds, and hydrates small or highly charged ions too weakly, so without outer waters a reaction that neutralises charge is often too favourable by many powers of ten.", "structures": "The learned potential OrbMol-v2, with a cheap continuum and corrections from DFT, searched the number of bound waters, the donors, the protons' places, the shape and the conformation. The lowest forms were then relaxed in B3LYP-D4 by PySCF, in C-PCM water with SMD's radii, with def2-SVP on H to F, def2-TZVP on heavier atoms (less the main groups' f functions), and diffuse functions on N, chalcogens and halogens. They were ranked by their free energy in ωB97M-V, the main method, less 8 kJ/mol for each bound water, which is our estimate of its gain from outer waters. The lowest was given outer waters, as were any close second and any likely form with one or two more bound waters, which may last only among outer ones. The lowest of those was then taken, by that method and the potential's vibrations, or by DFT's own where those were in doubt. It's used in every method. The model with no outer waters uses the form from which that cluster was begun, which needn't be its own lowest. Except under its clusters, a species is described below as it is with no outer waters.", "outer_waters": "The learned potential searched about 250 arrangements of the outer waters on that form, and B3LYP-D4 relaxed the whole of the likeliest cluster in which the solute keeps its protons and ligands. Its vibrations are from one-sided differences of DFT's forces, less the potential's estimate of their anharmonic error. A solute X has the chemical potential of X(H₂O)₁₂, less that of (H₂O)₁₂ at a twelfth of the liquid's concentration. One minimum so stands for the liquid's many arrangements. Bound waters may come off as it relaxes, which leaves more than 12 outer ones, and those further ones are subtracted at water's own chemical potential. The solute's conformation isn't searched again among the waters, so it may keep an inner hydrogen bond that they would really open. A free ligand, or an ion with only water's ligands, usually has the mean of two or three independent searches. Any CCSD(T) value with outer waters is ωB97M-V's, plus what CCSD(T) changes in the reaction without them, in which each proton is for this counted as H₃O⁺ less H₂O. There is none if a species has another form among the waters.", "free_energies": "All methods share the terms for nuclear motion: a rigid rotor with B3LYP-D4's unscaled harmonic vibrations, from differences of its forces, with Grimme's free-rotor entropy for modes under about 100 cm⁻¹. Small imaginary wavenumbers, which waters' nearly free turns often give, count as real. The terms include the spin's multiplicity and the symmetry number, which for a complex and its clusters is that of its donors on the nearest ideal polyhedron, halved if it's chiral and its ligand isn't. A linear complex has the whole molecule's, if that is larger. Other forms, conformers and orbital degeneracy aren't counted. Solutes are at 1 mol/L, and water is the pure liquid.", "energies": "Final energies are single points by PySCF, in the def2-TZVPD basis with density fitting, in SMD's continuum of water at 25 °C, with SMD18's radii for Br and I and at least 2 Å for each metal. Elements past Kr have def2's scalar-relativistic core potentials, and there is no other relativity, no spin–orbit coupling and no counterpoise correction. The second continuum is C-PCM, with 1.2 times the van der Waals radii (1.32 Å for H, and at least 2.4 Å for metals) and no surface tensions. The values in a vacuum are on the same structures. There most ions with two or more negative charges don't bind their last electrons, which only the basis holds in. Open shells are unrestricted. Several fillings of the centre's open shell were tried where its levels lie close.", "water": "With outer waters, a water molecule's chemical potential is the step from (H₂O)₁₂ to (H₂O)₁₃, by the means of about 16 searches of each. Without them, it's that of one molecule in the continuum, at 55.34 mol/L.", "protons": "With outer waters, the proton's chemical potential is calculated, as the step from (H₂O)₁₂ to H⁺(H₂O)₁₂. Without them it isn't calculated: its hydration free energy is −1112.5 kJ/mol, which Tissandier and colleagues derived from measurements (as given by Kelly, Cramer and Truhlar, J. Phys. Chem. B 111, 408).", "electrons": "The electron is at the standard hydrogen electrode, with H₂ gas at 1 bar calculated in the same method.", "properties": "Charges, spins and Wiberg's bond orders are of ωB97M-V's orbitals in SMD, in intrinsic atomic orbitals that are built on the free atoms' Hartree–Fock orbitals. The frontier levels are that calculation's too, where the lowest empty one is often a diffuse state, and the dipole is about the centre of mass.", "tests": "Of 464 species that were searched again with twice the starts, 13 came out over 14 kJ/mol lower with outer waters, which is 2.5 powers of ten in a constant, and 13 as much higher. The largest fall was 25 kJ/mol. Of 925 searches of outer waters on ions that had several, 1 ended over 25 kJ/mol above their middle one, or the lower of two. Such a stray is left out, but wouldn't be noticed in a complex with a ligand, which nearly always has only one. In 189 reactions with no outer waters, ωB97M-V/def2-QZVPPD was 2.9 kJ/mol from the main method on average (4.2% of their free energies' mean size). In 189 reactions with no outer waters, ωB97M-V by Psi4 was 0.9 kJ/mol from the main method on average (1.3% of their free energies' mean size).", "runs": "The runs below include those on rival forms, whose warnings needn't apply to the forms that are used."}, "results": [{"model": "with 12 outer waters", "equation": "[Cu(CN)(H₂O)₄]⁺ + e⁻ ⇌ [Cu(CN)(H₂O)₃] + H₂O", "known_error": "Against 76 potentials that were measured, or follow from measured constants, ωB97M-V's values with 12 outer waters were 0.20 V off on average (34% of their mean size), with a mean error of +0.12. The other methods' average misses were: PBE0-D3(BJ) 0.19, r²SCAN-D4 0.31, CCSD(T) 0.08 (on 12). Between like-charged cases that differ only in the ion or the ligand, the 104 changes were off by 35% of their measured mean size, and 96% of the 83 of 0.2 V or more had the right sign. Within one oxidation state, the 46 changes were off by 14% of their measured mean size, and 100% of the 35 of 0.2 V or more had the right sign. The check of ωB97M-V, whose marks were 0.3 V, 50% and 85%, was passed. For the 4 with this case's charges, the mean error was +0.19. For the 12 with this ion, the mean error was −0.09, with a standard deviation of 0.09. Too few have this ligand to give an error for those.", "scatter": "Independent searches of one solute's outer waters scatter by about 6 kJ/mol, which here is a standard deviation of about 0.08 in the value.", "standard potential against the hydrogen electrode, in V": {"ωB97M-V": 0.37, "PBE0-D3(BJ)": 0.44, "r²SCAN-D4": 0.36}, "agreement": "The 3 methods agree in sign, and span 0.08, or 22% of ωB97M-V's value. They share the structures and the model of the water, whose errors aren't in that spread."}, {"model": "with no outer waters", "equation": "[Cu(CN)(H₂O)₄]⁺ + e⁻ ⇌ [Cu(CN)(H₂O)₃] + H₂O", "known_error": "Against 76 potentials that were measured, or follow from measured constants, ωB97M-V's values with no outer waters were 0.47 V off on average (83% of their mean size), with a mean error of +0.43. The other methods' average misses were: PBE0-D3(BJ) 0.36, r²SCAN-D4 0.27, LC-ωPBE-D3(BJ) 0.44, CCSD(T) 0.29 (on 12). Between like-charged cases that differ only in the ion or the ligand, the 104 changes were off by 29% of their measured mean size, and 99% of the 83 of 0.2 V or more had the right sign. Within one oxidation state, the 46 changes were off by 18% of their measured mean size, and 100% of the 35 of 0.2 V or more had the right sign. The check of ωB97M-V, whose marks were 0.3 V, 50% and 85%, was missed. For the 4 with this case's charges, the mean error was +0.48. For the 12 with this ion, the mean error was +0.38, with a standard deviation of 0.18. Too few have this ligand to give an error for those.", "standard potential against the hydrogen electrode, in V": {"ωB97M-V": 0.91, "PBE0-D3(BJ)": 0.73, "r²SCAN-D4": 0.69, "LC-ωPBE-D3(BJ)": 0.92}, "agreement": "The 4 methods agree in sign, and span 0.23, or 25% of ωB97M-V's value. They share the structures and the model of the water, whose errors aren't in that spread.", "in_another_continuum": {"ωB97M-V in C-PCM": 1.1}}], "free_energy's_parts_kJ_per_mol, with H₂ as the reductant": {"ωB97M-V energy in a vacuum": 862.7, "ωB97M-V SMD solvation": 217.4, "the protons' cited hydration": -1112.5, "B3LYP-D4 nuclear motion, with spin and symmetry": -55.3, "total with no outer waters": -87.6, "ωB97M-V change to the model with outer waters": 52.1, "total with 12 outer waters": -35.5}, "species": [{"species": "[Cu(CN)(H₂O)₄]⁺", "spin": "doublet", "spins_tried": ["doublet"], "ωB97M-V_⟨S²⟩": 0.752, "coordination_number": 5, "shape": "square pyramidal", "opposite_each_other": ["C of CN and H₂O", "H₂O and H₂O"], "bonds_to_the_centre": [{"donor": "C of CN", "B3LYP-D4_lengths_Å": [1.961], "ωB97M-V_bond_orders": [0.45]}, {"donor": "H₂O", "B3LYP-D4_lengths_Å": [2.037, 2.047, 2.049, 2.263], "ωB97M-V_bond_orders": [0.14, 0.17, 0.16, 0.06]}], "ωB97M-V_charges_e": {"Cu": 1.38, "CN": -0.73, "H₂O, on average": 0.09}, "ωB97M-V_spin_on_the_centre": 0.74, "most_positive_proton": {"on": "O", "ωB97M-V_charge_e": 0.442, "B3LYP-D4_bond_length_Å": 0.973}, "ωB97M-V_levels_eV": {"highest filled": -10.994, "lowest empty": -1.153}, "ωB97M-V_dipole_D": 12.97, "ωB97M-V_SMD_solvation_energy_kJ_per_mol": -377.4, "B3LYP-D4_zero_point_energy_kJ_per_mol": 278.9, "symmetry_number": 1, "searched": {"relaxations by the learned potential": 132, "constitutions ranked by DFT": 19, "forms that DFT began to relax": 6}, "other_forms": [{"form": "[Cu(CN)(H₂O)₅]⁺", "spin": "doublet", "shape": "octahedral", "donors": {"C of CN": 1, "H₂O": 5}, "free_energy_above_it_with_no_outer_waters_kJ_per_mol": {"ωB97M-V": 1.7, "PBE0-D3(BJ)": 4.7, "r²SCAN-D4": 0.2, "LC-ωPBE-D3(BJ)": 7.4}}, {"form": "[Cu(CN)(H₂O)₃]⁺", "spin": "doublet", "shape": "square planar", "donors": {"C of CN": 1, "H₂O": 3}, "free_energy_above_it_with_no_outer_waters_kJ_per_mol": {"ωB97M-V": 16.1, "PBE0-D3(BJ)": 13.9, "r²SCAN-D4": 17.5, "LC-ωPBE-D3(BJ)": 12.2}}], "B3LYP-D4_harmonic_wavenumbers_cm⁻¹": "7 43 75 92 99 108 125 129 177 197 201 225 261 300 355 361 362 367 405 446 487 498 521 644 652 687 1572 1579 1580 1586 2265 3730 3733 3736 3760 3805 3806 3810 3834", "B3LYP-D4_atoms_Å": "Cu 0.000 0.000 0.000; C 0.353 1.024 -1.635; N 0.549 1.628 -2.613; O -0.016 -1.006 1.771; O -2.244 -0.289 -0.039; O 0.478 -1.780 -0.891; O -0.011 1.683 1.168; H 0.678 -1.681 1.860; H -0.856 -1.475 1.916; H -2.545 -0.701 -0.865; H -2.723 0.555 0.002; H 0.420 -1.773 -1.861; H -0.084 -2.518 -0.597; H -0.566 1.581 1.962; H -0.327 2.489 0.726", "its_clusters_with_outer_waters": [{"hydrogen_bonds_given_to_the_outer_waters": 8, "hydrogen_bonds_taken_from_them": 3, "ωB97M-V_charge_on_them_e": 0.47, "B3LYP-D4_bonds_to_the_centre_Å": {"C of CN": [1.982], "H₂O": [2.015, 2.028, 2.036, 2.323]}, "ωB97M-V_chemical_potential_less_that_with_no_outer_waters_kJ_per_mol": -32.2}], "the_first_cluster's_B3LYP-D4_atoms_Å": "Cu 0.000 0.000 0.000; C -0.225 1.049 -1.666; N -0.397 1.589 -2.687; O 0.656 -0.889 1.701; O -1.984 -1.205 -0.092; O 1.093 -1.402 -0.992; O -0.685 1.502 1.156; H 0.910 -1.823 1.497; H -0.020 -0.995 2.422; H -2.032 -1.590 -1.001; H -2.714 -0.545 -0.074; H 0.844 -1.564 -1.939; H 1.042 -2.273 -0.524; H -1.300 1.187 1.880; H -1.240 2.152 0.647; O -2.142 -2.119 -2.661; H -1.235 -2.149 -3.057; H -2.570 -2.958 -2.889; O 0.859 -3.431 0.750; H 1.430 -4.191 1.014; H -0.065 -3.640 1.014; O -1.796 -3.357 1.535; H -1.995 -2.595 0.930; H -2.529 -3.982 1.438; O -3.873 0.790 -0.527; H -3.769 0.654 -1.506; H -4.823 0.725 -0.347; O 0.389 0.329 -5.123; H 0.074 0.918 -4.403; H -0.329 0.323 -5.775; O -3.250 0.374 -3.143; H -2.906 -0.546 -3.060; H -2.443 0.918 -3.174; O 2.538 -5.484 1.458; H 2.533 -5.670 2.411; H 2.321 -6.334 1.044; O -1.200 -1.586 3.543; H -1.496 -2.350 2.998; H -0.890 -1.940 4.411; O -2.422 0.753 3.045; H -3.273 0.585 2.613; H -2.080 -0.140 3.304; O -2.467 3.103 -0.075; H -3.063 2.340 -0.275; H -2.181 3.431 -0.942; O -0.302 -2.454 5.991; H -0.925 -3.032 6.458; H 0.516 -2.973 5.937; O 0.401 -1.901 -3.567; H 0.435 -1.136 -4.200; H 0.876 -2.631 -3.994"}, {"species": "[Cu(CN)(H₂O)₃]", "spin": "singlet", "coordination_number": 4, "shape": "irregular, and nearest to tetrahedral", "bonds_to_the_centre": [{"donor": "C of CN", "B3LYP-D4_lengths_Å": [1.882], "ωB97M-V_bond_orders": [0.52]}, {"donor": "H₂O", "B3LYP-D4_lengths_Å": [2.212, 2.215, 2.22], "ωB97M-V_bond_orders": [0.07, 0.07, 0.07]}], "ωB97M-V_charges_e": {"Cu": 0.68, "CN": -0.82, "H₂O, on average": 0.05}, "most_positive_proton": {"on": "O", "ωB97M-V_charge_e": 0.426, "B3LYP-D4_bond_length_Å": 0.97}, "ωB97M-V_levels_eV": {"highest filled": -8.809, "lowest empty": 0.707}, "ωB97M-V_dipole_D": 12.92, "ωB97M-V_SMD_solvation_energy_kJ_per_mol": -129.2, "B3LYP-D4_zero_point_energy_kJ_per_mol": 205.2, "symmetry_number": 3, "searched": {"relaxations by the learned potential": 396, "constitutions ranked by DFT": 34, "forms that DFT began to relax": 7}, "other_forms": [{"form": "[Cu(CN)(H₂O)₂]", "spin": "singlet", "shape": "trigonal planar", "donors": {"C of CN": 1, "H₂O": 2}, "free_energy_above_it_with_no_outer_waters_kJ_per_mol": {"ωB97M-V": -6.4, "PBE0-D3(BJ)": -7.7, "r²SCAN-D4": -1.2, "LC-ωPBE-D3(BJ)": -8.8}}, {"form": "[Cu(CN)(H₂O)]", "spin": "singlet", "shape": "linear", "donors": {"C of CN": 1, "H₂O": 1}, "free_energy_above_it_with_no_outer_waters_kJ_per_mol": {"ωB97M-V": -9.5, "PBE0-D3(BJ)": -11.8, "r²SCAN-D4": 3.0, "LC-ωPBE-D3(BJ)": -12.9}}], "B3LYP-D4_harmonic_wavenumbers_cm⁻¹": "20 42 44 66 90 94 100 112 187 188 260 302 302 341 346 350 418 430 435 444 1574 1578 1580 2197 3762 3762 3764 3838 3838 3839", "B3LYP-D4_atoms_Å": "Cu 0.000 0.000 0.000; C -0.494 -1.729 0.553; N -0.804 -2.808 0.898; O -0.468 0.985 -1.933; O -0.540 1.927 0.949; O 2.041 0.823 -0.227; H 2.740 0.185 -0.013; H -0.926 0.404 -2.561; H -1.082 1.820 1.747; H 2.212 1.075 -1.149; H -1.078 1.727 -1.796; H 0.252 2.400 1.252", "forms_compared_with_outer_waters": {"about": "Each is from its own search, and as DFT left it. Their free energies are by ωB97M-V and the learned potential's vibrations, and are unsure by about 10 kJ/mol. ", "forms": [{"form": "[Cu(CN)(H₂O)₃]", "spin": "singlet", "shape": "tetrahedral", "donors": {"C of CN": 1, "H₂O": 3}, "free_energy_kJ_per_mol": 0}, {"form": "[Cu(CN)(H₂O)₂]", "spin": "singlet", "shape": "trigonal planar", "donors": {"C of CN": 1, "H₂O": 2}, "free_energy_kJ_per_mol": 9}]}, "its_clusters_with_outer_waters": [{"hydrogen_bonds_given_to_the_outer_waters": 6, "hydrogen_bonds_taken_from_them": 5, "ωB97M-V_charge_on_them_e": 0.09, "B3LYP-D4_bonds_to_the_centre_Å": {"C of CN": [1.881], "H₂O": [2.135, 2.217, 2.243]}, "ωB97M-V_chemical_potential_less_that_with_no_outer_waters_kJ_per_mol": 3.8}], "the_first_cluster's_B3LYP-D4_atoms_Å": "Cu 0.000 0.000 0.000; C -0.430 -1.620 0.852; N -0.737 -2.658 1.311; O -0.592 0.042 -2.163; O -0.982 1.925 0.498; O 1.852 1.045 -0.184; H 2.587 0.379 -0.217; H -1.341 -0.596 -2.241; H -1.821 1.720 0.979; H 1.930 1.568 -1.023; H -0.998 0.930 -2.290; H -0.364 2.375 1.117; O 2.031 2.373 -2.549; H 1.943 1.574 -3.126; H 2.924 2.711 -2.716; O 1.256 2.755 1.885; H 1.653 2.186 1.183; H 1.601 3.645 1.718; O -1.815 2.492 -1.996; H -1.616 3.341 -2.416; H -1.455 2.532 -1.076; O -3.969 0.779 -1.307; H -3.337 1.442 -1.653; H -3.615 -0.082 -1.624; O 1.561 -0.006 -3.812; H 1.273 0.025 -4.736; H 0.729 -0.093 -3.282; O -2.796 -1.588 -2.234; H -3.102 -1.917 -3.092; H -2.820 -2.368 -1.621; O -3.409 1.070 1.362; H -3.692 0.935 0.420; H -4.035 1.716 1.723; O 3.726 -0.902 -0.407; H 4.079 -1.206 0.443; H 3.129 -1.632 -0.716; O 1.928 -2.748 -1.318; H 1.115 -2.360 -0.955; H 2.008 -3.625 -0.866; O -2.789 -3.692 -0.495; H -3.629 -3.783 -0.019; H -2.146 -3.398 0.185; O 2.157 -5.199 -0.096; H 1.415 -5.286 0.554; H 2.965 -5.253 0.437; O 0.051 -5.321 1.662; H -0.663 -5.888 1.332; H -0.300 -4.400 1.588"}], "run_times": ["a search by a learned potential (OrbMol-v2, with a cheap continuum), with single points and forces by B3LYP-D4 in C-PCM water in PySCF, 3 runs (12 to 18 atoms): 78 to 344 s each on 8 vCPUs (AMD EPYC, Intel Xeon).", "relaxation of the likeliest forms by B3LYP-D4 in C-PCM water, in PySCF (18 atoms): 360 s on 8 vCPUs (AMD EPYC).", "a search by a learned potential (OrbMol-v2, with a cheap continuum), with single points by B3LYP-D4 in C-PCM water in PySCF, 2 runs (3 to 9 atoms): 18 to 61 s each on 8 vCPUs (AMD EPYC).", "relaxation of the likeliest forms by B3LYP-D4 in C-PCM water, in PySCF, 4 runs (3 to 12 atoms): 17 to 117 s each on 4 vCPUs (AMD EPYC, Intel Xeon).", "vibrations by B3LYP-D4 in C-PCM water, in PySCF, 5 runs (2 to 12 atoms): 5 to 243 s each on 4 vCPUs (AMD EPYC, Intel Xeon).", "def2-TZVPD single points in PySCF, in four functionals in SMD water, and in ωB97M-V also in C-PCM and a vacuum, 10 runs (2 to 18 atoms): 5 to 739 s each on 4 vCPUs (AMD EPYC, Intel Xeon).", "vibrations by B3LYP-D4 in C-PCM water, in PySCF, 3 runs (12 to 18 atoms): 159 to 304 s each on 16 vCPUs (AMD EPYC, Intel Xeon).", "a search of outer waters by a learned potential (OrbMol-v2, with a cheap continuum), 4 runs (45 to 54 atoms): 672 to 1,003 s each on 32 vCPUs (AMD EPYC, Intel Xeon).", "relaxation with outer waters by B3LYP-D4 in C-PCM water, in PySCF, 4 runs (45 to 54 atoms): 591 to 1,709 s each on 16 vCPUs (AMD EPYC, Intel Xeon).", "def2-TZVPD single points in PySCF, in three functionals in SMD water, 4 runs (45 to 54 atoms): 828 to 2,067 s each on 16 vCPUs (AMD EPYC, Intel Xeon).", "vibrations with outer waters by B3LYP-D4 in C-PCM water, in PySCF, 5 runs (48 to 51 atoms): 1,337 to 1,597 s each on 32 vCPUs (AMD EPYC).", "relaxation by B3LYP-D4 in C-PCM water, in PySCF (2 atoms): 17 s on 4 vCPUs (AMD EPYC)."]}